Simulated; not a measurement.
{"formula": "V2WAl", "space_group": "P4/mmm", "property": "magnetic ground state among collinear orders", "method": {"name": "r²SCAN", "program": "dft", "known_error": "On metals of V to Ni other than oxides and halides in our tests, it told rightly whether a magnet has a net moment or is an antiferromagnet in 82 of 96, made strong magnets' net moments 14% too large on average, and gave moments to 13 of 22 that have no magnetic order. Its competing phases and elements may have used any of our builds. Put on one zero, their energies agreed within 0.13 meV per atom in nine of ten, but about one magnetic run in fifty ended in another state."}, "notes": ["The moments are spins alone, and a site's is that within a sphere whose radius is about 0.4 of its atom's shortest bond.", "The values with spin–orbit coupling rest on a further run, with no atom moved and the spins started along c. All the others leave it out.", "Plain r²SCAN's moments in the antiferromagnetic metals that we tested were about right where the measured ones are large, but 1 to 2 μB too high where those are about 2 μB or less. Plain r²SCAN also gives moments, small or large, to many metals that have no magnetic order."], "caution": "Some of these results are doubtful; see the notes after them.", "structure": {"cell": {"a": 4.234, "c": 3.212}, "sites": [["V", "2e", 0, 0.5, 0.5], ["W", "1a", 0, 0, 0], ["Al", "1c", 0.5, 0.5, 0]], "relaxed_in": "r²SCAN", "starting_structure": "a calculated one from the Alexandria database"}, "values": {"magnetic_order": "antiferromagnetic", "kind_of_order_is_decided_in_this_method": true, "net_moment_μB_per_formula_unit": 0.0, "site_moments_μB": {"V": [1.02, -1.02]}, "with_spin_orbit": {"sizes_of_spin_moments_μB": {"V": 1.03}}, "without_it_on_the_same_k_points": {"sizes_of_spin_moments_μB": {"V": 1.03}}, "list_of_orders": [{"order": "the ground state's order (spins opposed in all of the V–V pairs at 2.98 Å, all at 3.23 Å and none at 4.21 Å)", "energy_meV_per_magnetic_atom": -29}, {"order": "spins opposed in all of the V–V pairs at 2.98 Å, none at 3.23 Å and none at 4.21 Å (0.4 μB on V)", "energy_meV_per_magnetic_atom": -1.8}, {"order": "parallel spins (0.5 μB on V and 0.2 μB on W)", "energy_meV_per_magnetic_atom": 0}]}, "ground_state": {"method": "r²SCAN", "program": "dft", "energy_above_hull_meV_per_atom": 51}, "notes_on_the_results": {"notes": ["By their coarse meshes of k-points, the list's energies can be several meV off.", "Spins are opposed in all of the V–V pairs at 2.99 Å and in all at 3.21 Å.", "This is the lowest state found from 11 collinear starts. The list's distances and energies, per V, are from rougher runs with fewer k-points, on the structure relaxed from parallel spins. With the two compared states relaxed and with the full k-points, this state lies 31 meV per V below parallel spins. The list leaves out further states, from +5.9 up."]}}